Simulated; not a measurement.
{"formula": "TaVO5", "space_group": "P2_1/c", "property": "point defect", "of": {"defect": "Eu on Ta's site", "site": ["Ta", "4e", 0.4413, 0.7486, 0.7991]}, "method": {"name": "r²SCAN supercell at one k-point, searched from several starting structures in PBEsol, corrected for its size, and set against HSE06's band edges", "program": "VASP 6.6.1, with our DFT code for the band edges and the permittivity, and pydefect 0.10.1 for the correction", "known_error": "Levels of a 4f shell weren't checked against measurement, but in r²SCAN Eu's lay 1.1 and 2.9 eV nearer the valence band, in two crystals, than an empirical model of spectra puts them; formation energies were 0.5 eV off for Schottky and Frenkel pairs, nearly all in halides, and a like calculation of neutral oxygen vacancies was 0.8 eV off."}, "notes": ["Each charge's spin was set by Hund's rule. Only the nearest neighbours are listed, so longer bonds may be left out.", "The remaining notes are on the crystal's structure and ground state.", "In our tests on thirteen oxides of pentavalent V, the gap in r²SCAN was from 13% narrower than the measured one to 30% wider, and more often wider."], "caution": "Some of these results are doubtful; see the notes after them.", "values": {"stable_charges": null, "transition_levels": null}, "structure": {"cell": {"a": 13.778, "b": 5.53, "c": 13.901, "beta": 120.34}, "sites": [["Ta", "4e", 0.0587, 0.2472, 0.3578], ["Ta", "4e", 0.4413, 0.7486, 0.7991], ["V", "4e", 0.1544, 0.7406, 0.562], ["V", "4e", 0.3457, 0.2424, 0.9076], ["O", "4e", 0.0054, 0.5197, 0.2604], ["O", "4e", 0.0768, 0.7452, 0.1268], ["O", "4e", 0.1194, 0.5251, 0.9724], ["O", "4e", 0.128, 0.0237, 0.9925], ["O", "4e", 0.2045, 0.248, 0.3654], ["O", "4e", 0.2953, 0.7425, 0.1611], ["O", "4e", 0.3749, 0.522, 0.3669], ["O", "4e", 0.378, 0.0234, 0.3509], ["O", "4e", 0.423, 0.2371, 0.5499], ["O", "4e", 0.4971, 0.0192, 0.757]], "relaxed_in": "r²SCAN", "starting_structure": "a calculated one from the Materials Project"}, "ground_state": {"method": "r²SCAN", "program": "our DFT code", "energy_above_hull_meV_per_atom": 0, "magnetic_order": "none"}, "notes_on_the_results": {"notes": ["Charges from 0 to −4 were calculated, in a supercell of 112 atoms whose images lie 11.1 Å apart. There, at one mean-value k-point, away from Γ, VASP relaxed 18 defect structures with PBEsol, and then, with r²SCAN, the best at each charge that the defect held. A relaxation stops, often at its first step in the second functional, once it is predicted to gain under 4 meV more in the first or 8 meV in the second, and that gain is counted. One that runs out of steps may have up to 50 meV left. The size correction (after Kumagai and Oba) uses a static permittivity of 25 to 44 by axis. Of two sites it is on the one that is lowest at a charge of −2, by 0.02 eV in PBEsol. Its other charges were started only there, and on another site its levels may differ.", "The band edges are HSE06's, by our DFT code, 3.6 eV apart. Aligned by the mean electrostatic potential, HSE06's valence-band top lies 0.67 eV below r²SCAN's, and its conduction-band bottom 0.35 eV above r²SCAN's, whose gap is 2.58 eV with the supercell's settings. These values leave out spin–orbit coupling, which hardly changes the ground state's gap. Unless it is said below, a deep level stays put while those edges move, so its depth changes by that edge's shift.", "The defect's levels aren't settled, since at a charge of −3 and −4 a run didn't finish or didn't settle.", "The study goes on without counting those runs of the defect, so none of the numbers below is settled. That leaves no calculated state at a charge of −3 and −4, though one there may be stable. It may lie far lower, so any formation energy below may be far too high, and any charge beyond those that were calculated is a guess. As the Fermi level rises through the gap, the defect's charge goes from 0 to −1, then −2. (0/−1) lies 0.81 eV above the valence-band top and 2.79 eV below the conduction-band bottom. (−1/−2) lies 1.10 eV above the valence-band top and 2.51 eV below the conduction-band bottom.", "At a charge of −2, with six unpaired electrons and 98% of the atoms' spin on one Eu, it has 6 O at 2.20 to 2.30 Å, where Ta had 6 O at 1.90 to 2.05 Å. At a charge of −1, with five unpaired electrons and 85% of the atoms' spin on one Eu, it has 6 O at 2.14 to 2.27 Å, where Ta had 6 O at 1.90 to 2.05 Å. At a charge of 0, with four unpaired electrons and 74% of the atoms' spin on one Eu, it has 6 O at 2.17 to 2.29 Å, where Ta had 6 O at 1.90 to 2.05 Å.", "Formation energy, not settled: 3.16 eV with the Fermi level in mid-gap (4.86 eV at the valence-band top and −0.44 eV at the conduction-band bottom), under the conditions of growth that favour the defect most, with chemical potentials, counted from the elements at 0 K, of −7.27 eV for Eu and −8.12 eV for Ta, in equilibrium with O₂ gas at 1000 K and 1 bar and solid EuVO₄ from the Materials Project. Where the energy is below zero, the defect would form until it had moved the Fermi level.", "At a charge of −1 the defect can capture an electron from the conduction-band bottom, which frees 2.51 eV. Its luminescence isn't settled, since its levels aren't, so these numbers are only for information. The atoms then move, by 1.7 amu^½ Å in mass-weighted distance, and give 0.60 eV to phonons, so the emission peaks at 1.90 eV. Of that relaxation, 0.33 eV is the correction for the cell's size, mostly for the ions' polarisation beyond it. The motion and its forces are only those within the cell. By the forces that set off that motion, the phonons' mean energy is 96 meV, and so the Huang–Rhys factor is 6.3. That makes the band 0.57 eV wide at half its height in the cold, and 0.58 eV at 300 K. The two states' parabolas cross 1.5 eV up, which is the classical barrier to capture without light. Any error in HSE06's gap passes into these energies.", "At a charge of −4 at least one starting structure didn't settle, or rearranged the whole cell, and is left out. Where Eu has a partly filled d or f shell, its levels are less sure, since r²SCAN misplaces such a shell. The spin isn't settled, since with seven unpaired electrons the charge of −1 lies only about 0.06 eV higher than with five. Spin–orbit coupling is left out, though it is strong in the f shell of Eu. No run was made at a positive charge, since the search stops where PBEsol shows no level of the defect's own for more holes, so such a state isn't ruled out."]}, "run_times": {"this_property": ["Our DFT code, HSE06 single point (56 atoms, 8 k-points): 3.6 min on 32 vCPUs (AMD EPYC).", "Our DFT code, r²SCAN single point with band energies (56 atoms, 30 k-points, bands at 4 k-points): 22 s on 16 vCPUs (AMD EPYC).", "Our DFT code, r²SCAN DFPT Γ-point phonons, permittivity and Born charges with their ground state (56 atoms, 16 k-points, further k-points of its own for the field's response): 8.1 min on 16 vCPUs (AMD EPYC).", "pydefect, finite-size charge corrections, 18 runs: 2 to 4 s each on 4 vCPUs, summing to 53 s.", "Its runs, timed or not, include those on the perfect crystal, and any on an element, but not those behind its hull of competing phases."]}}